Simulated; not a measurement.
{"material": "β-Al₁.₂₅Ga₀.₇₅O₃/β-AlGaO₃ on β-Al₁.₂₅Ga₀.₇₅O₃(001)", "family": "junctions of β-Ga₂O₃'s alloys", "design": {"substrate": "beta-Al1.25Ga0.75O3", "face": "001", "first": "beta-Al1.25Ga0.75O3", "second": "beta-AlGaO3"}, "junction": "β-Al₁.₂₅Ga₀.₇₅O₃/β-AlGaO₃ on β-Al₁.₂₅Ga₀.₇₅O₃(001)", "structure": "β-gallia", "substrate": "β-Al₁.₂₅Ga₀.₇₅O₃", "face": "(001)", "method": {"program": "dft", "version": "0.2.0 for most permittivities and relaxations of superlattices", "settings": "PAW at 520 eV. Each layer is relaxed in r²SCAN as a strained bulk crystal. Its band edges are those of a dielectric-dependent hybrid, which is PBE0 with its share of exact exchange set once to the inverse of the layer's electronic permittivity in r²SCAN. r²SCAN adds the shifts from a finer k-mesh and from spin–orbit coupling. The potentials at the atoms of an r²SCAN superlattice line up the two layers, whose middles are held while the interfaces relax, and the barriers are the mean of its two interfaces'."}, "check_against_measurements": {"summary": "The barrier for electrons was compared with 10 measured junctions of β-(Al,Ga)₂O₃ on β-Ga₂O₃ (Bhuiyan et al., 2020, 2021 and 2023; Wakabayashi et al., 2018), each a valence offset from photoemission plus measured gaps, with up to 52% Al, which was rounded to eighths. Its mean error was 0.07 eV in a value and 0.12 eV in a change between two junctions, but nine of the ten come from one laboratory and are uncertain by 0.15 to 0.2 eV, and four are on (100), which isn't offered here since its calculated value depends by up to 0.2 eV on where the alloy's cell is cut. The barrier for holes, on which the type of alignment rests, failed its check, and the face's effect, alloys with In or more Al, other substrates and the gaps are unchecked.", "properties": {"barrier for electrons": {"bar": "met", "least_change_taken_as_resolved": "0.2 eV"}}, "failed": {"barrier for holes": "an error in a change of 0.133 eV, against a bar of 0.06 and 0.125 for predicting no change"}}, "warnings": "An alloy is one small ordered cell, the interfaces are undoped, and the atoms don't vibrate. Whether a layer could be grown, or would relax its strain, separate or take another structure, is untested.", "definitions": "The barrier for electrons is the second layer's conduction edge less the first's, and that for holes is the first's valence edge less the second's. Of the four methods, the last is the result, and the only one that the check against measurements speaks of. The substrate only sets the lattice in the plane. Strain is positive under tension, against a lattice that in an alloy is interpolated linearly between calculated ones.", "barriers_from_the_first_layer_into_the_second_eV": {"r²SCAN": {"electrons": -0.202, "holes": -0.002}, "HSE06": {"electrons": -0.186, "holes": -0.008}, "dielectric-dependent hybrid": {"electrons": -0.221, "holes": -0.071}, "that hybrid with spin–orbit coupling": {"electrons": -0.221, "holes": -0.071}}, "calculated_alignment": "between straddling and staggered, as one barrier is under 0.1 eV", "layers": [{"material": "β-Al₁.₂₅Ga₀.₇₅O₃", "is_an_ordered_model_of_an_alloy": true, "strains_along_the_cell_vectors_in_the_plane_percent": [0.0, 0.0], "principal_strains_in_the_plane_percent": [0.0, 0.0], "strain_along_the_growth_percent": -0.11, "mean_bonds_A": {"Al–O": 1.93, "Al–O in tetrahedra": 1.783, "Ga–O in tetrahedra": 1.836}, "electronic_permittivity_r2scan": 3.25, "share_of_exact_exchange": 0.308, "orbitals_of_the_edges_r2scan": {"valence": {"O 2p": 0.981, "Al 3p": 0.006, "Ga 4p": 0.006}, "conduction": {"O 2s": 0.308, "O 2p": 0.065, "Al 3s": 0.233, "Al 3p": 0.005, "Ga 4s": 0.38, "Ga 4p": 0.009}}, "gap_eV": {"r²SCAN": 4.203, "HSE06": 5.343, "dielectric-dependent hybrid": 6.701, "that hybrid with spin–orbit coupling": 6.701}, "structure_before_relaxing_A": {"symbols": ["O", "O", "O", "O", "O", "O", "O", "O", "O", "O", "O", "O", "Al", "Al", "Al", "Al", "Al", "Ga", "Ga", "Ga"], "cell": [[11.975, 0.0, 0.0], [0.0, 2.958, 0.0], [-1.372585, 0.0, 5.521966]], "positions": [[1.824891, 0.0, 0.607416], [7.812391, 1.479, 0.607416], [5.586846, 0.0, 1.419145], [11.574346, 1.479, 1.419145], [9.303506, 0.0, 2.413099], [3.316006, 1.479, 2.413099], [1.29891, 0.0, 3.108867], [7.28641, 1.479, 3.108867], [5.01557, 0.0, 4.102821], [-0.97193, 1.479, 4.102821], [8.777525, 0.0, 4.91455], [2.790025, 1.479, 4.91455], [7.472508, 0.0, 1.733897], [1.485008, 1.479, 1.733897], [3.129907, 0.0, 3.788069], [9.117407, 1.479, 3.788069], [10.61587, 0.0, 1.132003], [4.62837, 1.479, 1.132003], [-0.013455, 0.0, 4.389963], [5.974045, 1.479, 4.389963]]}, "structure_after_relaxing_A": {"symbols": ["O", "O", "O", "O", "O", "O", "O", "O", "O", "O", "O", "O", "Al", "Al", "Al", "Al", "Al", "Ga", "Ga", "Ga"], "cell": [[11.975, 0.0, 0.0], [0.0, 2.958, 0.0], [-1.40248, 0.0, 5.516134]], "positions": [[1.77551, 0.0, 0.654112], [7.805622, 1.479, 0.640788], [5.653427, 0.0, 1.434917], [11.550552, 1.479, 1.408937], [9.306945, -0.0, 2.388745], [3.261224, 1.479, 2.412826], [1.291428, -0.0, 3.087577], [7.324109, 1.479, 3.107372], [4.928849, -0.0, 4.078783], [-1.04264, 1.479, 4.078169], [8.811612, 0.0, 4.920395], [2.761918, 1.479, 4.868961], [7.490085, 0.0, 1.754527], [1.427447, 1.479, 1.753125], [3.104338, -0.0, 3.74991], [9.116916, 1.479, 3.78177], [10.609317, -0.0, 1.13047], [4.616356, 1.479, 1.125934], [-0.029895, 0.0, 4.397177], [5.962082, 1.479, 4.386839]]}}, {"material": "β-AlGaO₃", "is_an_ordered_model_of_an_alloy": true, "strains_along_the_cell_vectors_in_the_plane_percent": [-0.47, -0.54], "principal_strains_in_the_plane_percent": [-0.54, -0.47], "strain_along_the_growth_percent": 0.1, "mean_bonds_A": {"Al–O": 1.926, "Ga–O in tetrahedra": 1.839}, "electronic_permittivity_r2scan": 3.34, "share_of_exact_exchange": 0.299, "orbitals_of_the_edges_r2scan": {"valence": {"O 2p": 0.982, "Ga 4p": 0.007}, "conduction": {"O 2s": 0.31, "O 2p": 0.059, "Al 3s": 0.194, "Ga 4s": 0.426, "Ga 4p": 0.009}}, "gap_eV": {"r²SCAN": 3.998, "HSE06": 5.149, "dielectric-dependent hybrid": 6.409, "that hybrid with spin–orbit coupling": 6.41}, "structure_before_relaxing_A": {"symbols": ["O", "O", "O", "O", "O", "O", "O", "O", "O", "O", "O", "O", "Al", "Al", "Al", "Al", "Ga", "Ga", "Ga", "Ga"], "cell": [[11.975, 0.0, 0.0], [0.0, 2.958, 0.0], [-1.379628, 0.0, 5.562742]], "positions": [[1.824116, 0.0, 0.611902], [7.811616, 1.479, 0.611902], [5.585036, 0.0, 1.429625], [11.572536, 1.479, 1.429625], [9.300428, 0.0, 2.430918], [3.312928, 1.479, 2.430918], [1.294945, 0.0, 3.131823], [7.282445, 1.479, 3.131823], [5.010337, 0.0, 4.133117], [-0.977163, 1.479, 4.133117], [8.771256, 0.0, 4.95084], [2.783756, 1.479, 4.95084], [7.470297, 0.0, 1.746701], [1.482797, 1.479, 1.746701], [3.125075, 0.0, 3.816041], [9.112575, 1.479, 3.816041], [10.614426, 0.0, 1.140362], [4.626926, 1.479, 1.140362], [-0.019054, 0.0, 4.42238], [5.968446, 1.479, 4.42238]]}, "structure_after_relaxing_A": {"symbols": ["O", "O", "O", "O", "O", "O", "O", "O", "O", "O", "O", "O", "Al", "Al", "Al", "Al", "Ga", "Ga", "Ga", "Ga"], "cell": [[11.975, 0.0, 0.0], [0.0, 2.958, 0.0], [-1.411273, 0.0, 5.551564]], "positions": [[1.812651, -0.0, 0.653292], [7.800151, 1.479, 0.653292], [5.634021, -0.0, 1.436969], [11.621521, 1.479, 1.436969], [9.260085, -0.0, 2.437748], [3.272585, 1.479, 2.437748], [1.303642, -0.0, 3.113816], [7.291142, 1.479, 3.113816], [4.929706, -0.0, 4.114595], [-1.057794, 1.479, 4.114595], [8.751076, -0.0, 4.898272], [2.763576, 1.479, 4.898272], [7.455206, -0.0, 1.768214], [1.467706, 1.479, 1.768214], [3.108521, -0.0, 3.78335], [9.096021, 1.479, 3.78335], [10.589857, -0.0, 1.125178], [4.602357, 1.479, 1.125178], [-0.02613, -0.0, 4.426386], [5.96137, 1.479, 4.426386]]}}], "superlattice": {"thicknesses_A": {"β-Al₁.₂₅Ga₀.₇₅O₃": 13.8, "β-AlGaO₃": 13.9}, "atoms_held": [1, 4, 7, 10, 13, 16, 19, 21, 23, 25, 26, 28, 31, 34, 37, 39, 41, 44, 46, 48, 51, 53, 54, 56, 58, 60, 63, 66, 69, 72, 75, 78, 80, 82, 85, 88, 91, 93, 95, 98], "structure_before_relaxing_A": {"symbols": ["O", "O", "O", "O", "O", "O", "O", "O", "O", "O", "O", "O", "O", "O", "O", "O", "O", "O", "O", "O", "O", "O", "O", "O", "O", "O", "O", "O", "O", "O", "Al", "Al", "Al", "Al", "Al", "Al", "Al", "Al", "Al", "Al", "Al", "Al", "Al", "Ga", "Ga", "Ga", "Ga", "Ga", "Ga", "Ga", "O", "O", "O", "O", "O", "O", "O", "O", "O", "O", "O", "O", "O", "O", "O", "O", "O", "O", "O", "O", "O", "O", "O", "O", "O", "O", "O", "O", "O", "O", "Al", "Al", "Al", "Al", "Al", "Al", "Al", "Al", "Al", "Al", "Ga", "Ga", "Ga", "Ga", "Ga", "Ga", "Ga", "Ga", "Ga", "Ga"], "cell": [[11.975, 0.0, 0.0], [0.0, 2.958, 0.0], [4.940618, 0.0, 27.669245]], "positions": [[1.77551, 0.0, 0.654112], [12.34803, 0.0, 6.170246], [10.94555, 0.0, 11.68638], [7.805622, 1.479, 0.640788], [6.403142, 1.479, 6.156922], [5.000662, 1.479, 11.673056], [5.653427, 0.0, 1.434917], [4.250947, 0.0, 6.951051], [2.848467, 0.0, 12.467185], [11.550552, 1.479, 1.408937], [10.148072, 1.479, 6.925071], [8.745592, 1.479, 12.441205], [9.306945, 0.0, 2.388745], [7.904465, 0.0, 7.904879], [6.501985, 0.0, 13.421013], [3.261224, 1.479, 2.412826], [1.858744, 1.479, 7.92896], [12.431264, 1.479, 13.445094], [1.291428, 0.0, 3.087577], [11.863948, 0.0, 8.603711], [7.324109, 1.479, 3.107372], [5.921629, 1.479, 8.623506], [4.928849, 0.0, 4.078783], [3.526369, 0.0, 9.594917], [10.93236, 1.479, 4.078169], [9.52988, 1.479, 9.594303], [8.811612, 0.0, 4.920395], [7.409132, 0.0, 10.436529], [2.761918, 1.479, 4.868961], [13.334438, 1.479, 10.385095], [7.490085, 0.0, 1.754527], [6.087605, 0.0, 7.270661], [4.685125, 0.0, 12.786795], [1.427447, 1.479, 1.753125], [11.999967, 1.479, 7.269259], [10.597487, 1.479, 12.785393], [3.104338, 0.0, 3.74991], [1.701858, 0.0, 9.266044], [9.116916, 1.479, 3.78177], [7.714436, 1.479, 9.297904], [10.609317, 0.0, 1.13047], [9.206837, 0.0, 6.646604], [7.804357, 0.0, 12.162738], [4.616356, 1.479, 1.125934], [3.213876, 1.479, 6.642068], [13.786396, 1.479, 12.158202], [11.945105, 0.0, 4.397177], [10.542625, 0.0, 9.913311], [5.962082, 1.479, 4.386839], [4.559602, 1.479, 9.902973], [9.575814, 0.0, 17.219409], [8.164542, 0.0, 22.770973], [3.588314, 1.479, 17.219409], [14.152042, 1.479, 22.770973], [13.397184, 0.0, 18.003086], [11.985912, 0.0, 23.55465], [7.409684, 1.479, 18.003086], [5.998412, 1.479, 23.55465], [5.048248, 0.0, 19.003865], [15.611976, 0.0, 24.555429], [11.035748, 1.479, 19.003865], [9.624475, 1.479, 24.555429], [10.478078, 0.0, 14.128369], [9.066806, 0.0, 19.679933], [7.655533, 0.0, 25.231497], [4.490578, 1.479, 14.128369], [15.054306, 1.479, 19.679933], [13.643033, 1.479, 25.231497], [14.104142, 0.0, 15.129148], [12.69287, 0.0, 20.680712], [11.281596, 0.0, 26.232276], [8.116642, 1.479, 15.129148], [6.70537, 1.479, 20.680712], [5.294096, 1.479, 26.232276], [5.950512, 0.0, 15.912825], [4.539239, 0.0, 21.464389], [15.102966, 0.0, 27.015953], [11.938012, 1.479, 15.912825], [10.52674, 1.479, 21.464389], [9.115466, 1.479, 27.015953], [15.21837, 0.0, 18.334331], [13.807097, 0.0, 23.885895], [9.23087, 1.479, 18.334331], [7.819596, 1.479, 23.885895], [12.282958, 0.0, 14.797903], [10.871684, 0.0, 20.349467], [9.460412, 0.0, 25.901031], [6.295458, 1.479, 14.797903], [4.884185, 1.479, 20.349467], [15.447912, 1.479, 25.901031], [6.37802, 0.0, 17.691295], [4.966747, 0.0, 23.242859], [12.36552, 1.479, 17.691295], [10.954248, 1.479, 23.242859], [9.148306, 0.0, 15.440939], [7.737034, 0.0, 20.992503], [6.32576, 0.0, 26.544067], [3.160807, 1.479, 15.440939], [13.724534, 1.479, 20.992503], [12.31326, 1.479, 26.544067]]}, "structure_after_relaxing_A": {"symbols": ["O", "O", "O", "O", "O", "O", "O", "O", "O", "O", "O", "O", "O", "O", "O", "O", "O", "O", "O", "O", "O", "O", "O", "O", "O", "O", "O", "O", "O", "O", "Al", "Al", "Al", "Al", "Al", "Al", "Al", "Al", "Al", "Al", "Al", "Al", "Al", "Ga", "Ga", "Ga", "Ga", "Ga", "Ga", "Ga", "O", "O", "O", "O", "O", "O", "O", "O", "O", "O", "O", "O", "O", "O", "O", "O", "O", "O", "O", "O", "O", "O", "O", "O", "O", "O", "O", "O", "O", "O", "Al", "Al", "Al", "Al", "Al", "Al", "Al", "Al", "Al", "Al", "Ga", "Ga", "Ga", "Ga", "Ga", "Ga", "Ga", "Ga", "Ga", "Ga"], "cell": [[11.975, 0.0, 0.0], [0.0, 2.958, 0.0], [4.940618, 0.0, 27.669245]], "positions": [[1.768354, 0.0, 0.63485], [12.34803, 0.0, 6.170246], [10.940312, 0.0, 11.695832], [7.802472, 1.479, 0.638983], [6.403142, 1.479, 6.156922], [4.994163, 1.479, 11.669044], [5.651544, 0.0, 1.433657], [4.250947, 0.0, 6.951051], [2.835706, 0.0, 12.46386], [11.547692, 1.479, 1.404558], [10.148072, 1.479, 6.925071], [8.743021, 1.479, 12.451026], [9.30523, 0.0, 2.389091], [7.904465, 0.0, 7.904879], [6.501116, 0.0, 13.410507], [3.258874, 1.479, 2.406019], [1.858744, 1.479, 7.92896], [12.428673, 1.479, 13.457158], [1.289636, 0.0, 3.08088], [11.863948, 0.0, 8.603711], [7.32287, 1.479, 3.106837], [5.921629, 1.479, 8.623506], [4.927747, 0.0, 4.078595], [3.526369, 0.0, 9.594917], [10.931859, 1.479, 4.078319], [9.52988, 1.479, 9.594303], [8.811612, 0.0, 4.920395], [7.410764, 0.0, 10.436406], [2.761918, 1.479, 4.868961], [13.329595, 1.479, 10.385055], [7.488055, 0.0, 1.752463], [6.087605, 0.0, 7.270661], [4.668891, 0.0, 12.779494], [1.425587, 1.479, 1.738657], [11.999967, 1.479, 7.269259], [10.59459, 1.479, 12.800456], [3.101937, 0.0, 3.745307], [1.701858, 0.0, 9.266044], [9.11605, 1.479, 3.780336], [7.714436, 1.479, 9.297904], [10.607058, 0.0, 1.130268], [9.206837, 0.0, 6.646604], [7.808576, 0.0, 12.159079], [4.615902, 1.479, 1.120101], [3.213876, 1.479, 6.642068], [13.774647, 1.479, 12.159988], [11.945105, 0.0, 4.397177], [10.54461, 0.0, 9.917581], [5.962082, 1.479, 4.386839], [4.558286, 1.479, 9.898956], [9.580545, 0.0, 17.226405], [8.164542, 0.0, 22.770973], [3.59105, 1.479, 17.216404], [14.152042, 1.479, 22.770973], [13.397184, 0.0, 18.003086], [11.989953, 0.0, 23.558314], [7.409684, 1.479, 18.003086], [6.001516, 1.479, 23.545035], [5.048248, 0.0, 19.003865], [15.6116, 0.0, 24.564684], [11.035748, 1.479, 19.003865], [9.623393, 1.479, 24.552474], [10.45654, 0.0, 14.135772], [9.066806, 0.0, 19.679933], [7.657267, 0.0, 25.224825], [4.507936, 1.479, 14.123686], [15.054306, 1.479, 19.679933], [13.650127, 1.479, 25.248451], [14.107689, 0.0, 15.125608], [12.69287, 0.0, 20.680712], [11.273394, 0.0, 26.226877], [8.119652, 1.479, 15.139454], [6.70537, 1.479, 20.680712], [5.296833, 1.479, 26.206376], [5.962451, 0.0, 15.897728], [4.539239, 0.0, 21.464389], [15.144303, 0.0, 27.076096], [11.935466, 1.479, 15.913504], [10.52674, 1.479, 21.464389], [9.112444, 1.479, 27.014357], [15.21837, 0.0, 18.334331], [13.817293, 0.0, 23.890975], [9.23087, 1.479, 18.334331], [7.819831, 1.479, 23.881026], [12.279349, 0.0, 14.796897], [10.871684, 0.0, 20.349467], [9.455257, 0.0, 25.897453], [6.309952, 1.479, 14.77919], [4.884185, 1.479, 20.349467], [15.446561, 1.479, 25.936117], [6.375841, 0.0, 17.684012], [4.966747, 0.0, 23.242859], [12.365418, 1.479, 17.692676], [10.954248, 1.479, 23.242859], [9.142182, 0.0, 15.45791], [7.737034, 0.0, 20.992503], [6.317258, 0.0, 26.52074], [3.169336, 1.479, 15.435836], [13.724534, 1.479, 20.992503], [12.30235, 1.479, 26.536753]]}}, "run_times": ["r²SCAN relaxation of a strained layer in the DFT code, 2 runs (20 atoms): 14 to 23 s each on 16 vCPUs (AMD EPYC).", "r²SCAN bands and permittivity of a strained layer in the DFT code, 2 runs (20 atoms): 89 to 155 s each on 16 vCPUs (AMD EPYC, Intel Xeon).", "r²SCAN, HSE06, dielectric-dependent hybrid and spin–orbit levels of a strained layer in the DFT code, 2 runs (20 atoms): 48 to 55 s each on 16 vCPUs (AMD EPYC).", "r²SCAN relaxation of the superlattice (100 atoms): 148 s on 16 vCPUs (Intel Xeon)."]}